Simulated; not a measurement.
{"series": "Guests on O's site in MgAl2O4 (Fd-3m)", "what_changes": "the guest", "about": "These values are gathered from the members' own records, and the series may have further members that aren't given here. A pair of members is compared in the methods that have both. The methods disagree on it if two put it in opposite orders, each by more than any stated margin, and it's otherwise too close to tell if one is within that margin. Signs are counted likewise. A percentage is null where the mean size is within the margin. Agreement between methods doesn't show that they're right.", "quantities": [{"quantity": "the donor level, at which it stops being positive, in eV below the conduction-band bottom", "methods_and_checks": ["Each member is one guest atom in a supercell at one k-point, corrected for the cell's size, and usually by a larger cell in r²SCAN, which in narrow gaps has four. With VASP its structures were searched for in PBEsol and relaxed in r²SCAN, with rVV10 where that is named. The hybrids HSE06 and DD-RSH-CAM, in our DFT code, start mainly from those and from each other's, and r²SCAN's levels are set against HSE06's band edges, so the three aren't independent. Spin–orbit coupling is left out. Where an element has several sites, members may be on different ones. A value that isn't settled is left out, and the members' own records have further doubts. On 104 measured levels r²SCAN was 14% of the gap off on average, which passed our mark. It missed on 3d metals on a site and in Ge. On 105 measured levels HSE06 was 13% of the gap off on average, which passed our mark. It missed on 3d metals on a site, on interstitials and in Ge. On 98 measured levels DD-RSH-CAM was 16% of the gap off on average, which passed our mark. It missed on 3d metals on a site, on interstitials, in Ge, on single acceptors, on interstitial hydrogen and on 3d metals. The tests of the method as it's run here weren't blind: the calculation, and our rules for which values count, were refined after results on those cases had been seen, though nothing was fitted to them. In earlier blind tests against measurement, all three passed our mark on hydrogen and missed it on single donors, and r²SCAN passed it on 3d metals and missed it on single acceptors. A level in the gap is never negative, so the tally of signs says nothing here."], "members": [{"member": "H", "note": "It is (+1/−1) in r²SCAN. It isn't settled in HSE06 and DD-RSH-CAM.", "r²SCAN": 0.53}, {"member": "C", "r²SCAN": 4.1, "HSE06": 4.23, "DD-RSH-CAM": 4.73}, {"member": "N", "r²SCAN": 5.54, "HSE06": 5.62, "DD-RSH-CAM": 6.06}, {"member": "F", "note": "It is (+1/−1) in r²SCAN. It isn't settled in HSE06 and DD-RSH-CAM.", "r²SCAN": 0.22}, {"member": "Si", "r²SCAN": 2.6, "HSE06": 2.72, "DD-RSH-CAM": 3.4}, {"member": "P", "r²SCAN": 3.81, "HSE06": 3.94, "DD-RSH-CAM": 4.62}, {"member": "S", "note": "It isn't settled in HSE06 and DD-RSH-CAM.", "r²SCAN": 5.44}, {"member": "As", "r²SCAN": 3.46, "HSE06": 3.58, "DD-RSH-CAM": 4.26}, {"member": "Se", "r²SCAN": 4.88, "HSE06": 5.06, "DD-RSH-CAM": 5.84}], "agreement": {"margin": 0.05, "all methods": {"on_each_member's_sign": {"agree": 6, "disagree": 0}, "on_each_pair's_order": {"agree": 15, "disagree": 0}}, "HSE06 against r²SCAN": {"on_each_member's_sign": {"agree": 6, "disagree": 0}, "on_each_pair's_order": {"agree": 15, "disagree": 0}, "mean_difference": 0.127, "mean_absolute_difference_as_percent_of_the_mean_size": 3.1, "mean_absolute_difference_in_changes_between_members_as_percent_of_their_mean_size": 2.8}, "DD-RSH-CAM against r²SCAN": {"on_each_member's_sign": {"agree": 6, "disagree": 0}, "on_each_pair's_order": {"agree": 15, "disagree": 0}, "mean_difference": 0.753, "mean_absolute_difference_as_percent_of_the_mean_size": 18.5, "mean_absolute_difference_in_changes_between_members_as_percent_of_their_mean_size": 14.2}}}, {"quantity": "the acceptor level, at which it turns negative, in eV above the valence-band top", "methods_and_checks": ["Each member is one guest atom in a supercell at one k-point, corrected for the cell's size, and usually by a larger cell in r²SCAN, which in narrow gaps has four. With VASP its structures were searched for in PBEsol and relaxed in r²SCAN, with rVV10 where that is named. The hybrids HSE06 and DD-RSH-CAM, in our DFT code, start mainly from those and from each other's, and r²SCAN's levels are set against HSE06's band edges, so the three aren't independent. Spin–orbit coupling is left out. Where an element has several sites, members may be on different ones. A value that isn't settled is left out, and the members' own records have further doubts. On 104 measured levels r²SCAN was 14% of the gap off on average, which passed our mark. It missed on 3d metals on a site and in Ge. On 105 measured levels HSE06 was 13% of the gap off on average, which passed our mark. It missed on 3d metals on a site, on interstitials and in Ge. On 98 measured levels DD-RSH-CAM was 16% of the gap off on average, which passed our mark. It missed on 3d metals on a site, on interstitials, in Ge, on single acceptors, on interstitial hydrogen and on 3d metals. The tests of the method as it's run here weren't blind: the calculation, and our rules for which values count, were refined after results on those cases had been seen, though nothing was fitted to them. In earlier blind tests against measurement, all three passed our mark on hydrogen and missed it on single donors, and r²SCAN passed it on 3d metals and missed it on single acceptors. A level in the gap is never negative, so the tally of signs says nothing here."], "members": [{"member": "H", "note": "It is (+1/−1) in r²SCAN. It isn't settled in HSE06 and DD-RSH-CAM.", "r²SCAN": 6.66}, {"member": "B", "r²SCAN": 5.47, "HSE06": 5.33, "DD-RSH-CAM": 6.85}, {"member": "C", "r²SCAN": 4.2, "HSE06": 4.08, "DD-RSH-CAM": 5.61}, {"member": "N", "r²SCAN": 2.9, "HSE06": 2.72, "DD-RSH-CAM": 4.27}, {"member": "F", "note": "It is (+1/−1) in r²SCAN. It isn't settled in HSE06 and DD-RSH-CAM.", "r²SCAN": 6.96}, {"member": "Si", "r²SCAN": 5.5, "HSE06": 5.36, "DD-RSH-CAM": 6.79}, {"member": "P", "r²SCAN": 4.13, "HSE06": 3.95, "DD-RSH-CAM": 5.33}, {"member": "Cl", "note": "None is counted, though there may be one, in r²SCAN and HSE06. It isn't settled in DD-RSH-CAM."}, {"member": "As", "r²SCAN": 4.38, "HSE06": 4.23, "DD-RSH-CAM": 5.61}, {"member": "Br", "note": "None is counted, though there may be one, in r²SCAN and HSE06. It isn't settled in DD-RSH-CAM."}], "agreement": {"margin": 0.05, "all methods": {"on_each_member's_sign": {"agree": 6, "disagree": 0}, "on_each_pair's_order": {"agree": 13, "disagree": 0, "too_close_to_tell": 2}}, "HSE06 against r²SCAN": {"on_each_member's_sign": {"agree": 6, "disagree": 0}, "on_each_pair's_order": {"agree": 14, "disagree": 0, "too_close_to_tell": 1}, "mean_difference": -0.152, "mean_absolute_difference_as_percent_of_the_mean_size": 3.4, "mean_absolute_difference_in_changes_between_members_as_percent_of_their_mean_size": 2.5}, "DD-RSH-CAM against r²SCAN": {"on_each_member's_sign": {"agree": 6, "disagree": 0}, "on_each_pair's_order": {"agree": 13, "disagree": 0, "too_close_to_tell": 2}, "mean_difference": 1.31, "mean_absolute_difference_as_percent_of_the_mean_size": 29.6, "mean_absolute_difference_in_changes_between_members_as_percent_of_their_mean_size": 9.2}}}, {"quantity": "formation energy from the elements at 0 K, with the Fermi level in mid-gap, in eV", "methods_and_checks": ["The guest comes from its element at 0 K, and any atom that it replaces returns to its own, so no compound limits their chemical potentials. The Fermi level is in the middle of HSE06's gap, and each method has its own lowest charge there. The elements have r²SCAN's structures and magnetic orders in each method, but for weak moments and moves worth under 0.05 eV, and any change that r²SCAN found in a larger supercell is added in each. Unless it's noted otherwise, the r²SCAN and rev-vdW-DF2 values are VASP's, shifted by our DFT code's difference from it on single points in r²SCAN. The HSE06 value comes from the same code and supercells as its levels, with no dispersion forces. The rev-vdW-DF2 value comes from single points in VASP on r²SCAN's structures and spins, at each charge within 0.5 eV of the lowest in r²SCAN. HSE06's and rev-vdW-DF2's formation energies haven't been checked against measurements."], "members": [{"member": "H", "r²SCAN": 4.99, "HSE06": 4.81, "rev-vdW-DF2": 4.9}, {"member": "B", "note": "The shift of VASP's values is 0.28 eV downwards.", "r²SCAN": 10.06, "rev-vdW-DF2": 9.95}, {"member": "C", "r²SCAN": 10.29, "rev-vdW-DF2": 10.29}, {"member": "N", "r²SCAN": 5.46, "HSE06": 5.37, "rev-vdW-DF2": 5.35}, {"member": "F", "r²SCAN": -0.17, "HSE06": -0.14, "rev-vdW-DF2": -0.02}, {"member": "P", "r²SCAN": 9.65, "rev-vdW-DF2": 9.55}, {"member": "S", "r²SCAN": 5.37, "HSE06": 5.15, "rev-vdW-DF2": 5.39}, {"member": "Cl", "r²SCAN": 4.02, "HSE06": 4.02, "rev-vdW-DF2": 4.0}, {"member": "Se", "r²SCAN": 6.98, "HSE06": 6.71, "rev-vdW-DF2": 7.04}, {"member": "Br", "r²SCAN": 5.86, "HSE06": 5.68, "rev-vdW-DF2": 5.89}], "agreement": {"margin": 0.1, "all methods": {"on_each_member's_sign": {"agree": 9, "disagree": 0, "too_close_to_tell": 1}, "on_each_pair's_order": {"agree": 44, "disagree": 0, "too_close_to_tell": 1}}, "rev-vdW-DF2 against r²SCAN": {"on_each_member's_sign": {"agree": 9, "disagree": 0, "too_close_to_tell": 1}, "on_each_pair's_order": {"agree": 44, "disagree": 0, "too_close_to_tell": 1}, "mean_difference": -0.017, "mean_absolute_difference_as_percent_of_the_mean_size": 1.1, "mean_absolute_difference_in_changes_between_members_as_percent_of_their_mean_size": 2.7}, "HSE06 against r²SCAN": {"on_each_member's_sign": {"agree": 7, "disagree": 0}, "on_each_pair's_order": {"agree": 20, "disagree": 0, "too_close_to_tell": 1}, "mean_difference": -0.13, "mean_absolute_difference_as_percent_of_the_mean_size": 3.0, "mean_absolute_difference_in_changes_between_members_as_percent_of_their_mean_size": 5.6}}}, {"quantity": "its charge with the Fermi level in mid-gap", "methods_and_checks": ["Each member is one guest atom in a supercell at one k-point, corrected for the cell's size, and usually by a larger cell in r²SCAN, which in narrow gaps has four. With VASP its structures were searched for in PBEsol and relaxed in r²SCAN, with rVV10 where that is named. The hybrids HSE06 and DD-RSH-CAM, in our DFT code, start mainly from those and from each other's, and r²SCAN's levels are set against HSE06's band edges, so the three aren't independent. Spin–orbit coupling is left out. Where an element has several sites, members may be on different ones. A value that isn't settled is left out, and the members' own records have further doubts. On 104 measured levels r²SCAN was 14% of the gap off on average, which passed our mark. It missed on 3d metals on a site and in Ge. On 105 measured levels HSE06 was 13% of the gap off on average, which passed our mark. It missed on 3d metals on a site, on interstitials and in Ge. On 98 measured levels DD-RSH-CAM was 16% of the gap off on average, which passed our mark. It missed on 3d metals on a site, on interstitials, in Ge, on single acceptors, on interstitial hydrogen and on 3d metals. The tests of the method as it's run here weren't blind: the calculation, and our rules for which values count, were refined after results on those cases had been seen, though nothing was fitted to them. In earlier blind tests against measurement, all three passed our mark on hydrogen and missed it on single donors, and r²SCAN passed it on 3d metals and missed it on single acceptors. In the tallies, a charge of 0 or two equal charges count as too close to tell."], "members": [{"member": "H", "r²SCAN": 1.0, "HSE06": 1.0, "DD-RSH-CAM": 1.0}, {"member": "B", "r²SCAN": 3.0}, {"member": "C", "r²SCAN": 0.0}, {"member": "N", "r²SCAN": -1.0, "HSE06": -1.0, "DD-RSH-CAM": -1.0}, {"member": "F", "r²SCAN": 1.0, "HSE06": 1.0, "DD-RSH-CAM": 1.0}, {"member": "P", "r²SCAN": 0.0}, {"member": "S", "r²SCAN": 0.0, "HSE06": 0.0, "DD-RSH-CAM": 0.0}, {"member": "Cl", "r²SCAN": 1.0, "HSE06": 1.0, "DD-RSH-CAM": 1.0}, {"member": "Se", "r²SCAN": 0.0, "HSE06": 0.0, "DD-RSH-CAM": 0.0}, {"member": "Br", "r²SCAN": 1.0, "HSE06": 1.0, "DD-RSH-CAM": 1.0}], "agreement": {"all methods": {"on_each_member's_sign": {"agree": 5, "disagree": 0, "too_close_to_tell": 2}, "on_each_pair's_order": {"agree": 14, "disagree": 0, "too_close_to_tell": 7}}, "HSE06 against r²SCAN": {"on_each_member's_sign": {"agree": 5, "disagree": 0, "too_close_to_tell": 2}, "on_each_pair's_order": {"agree": 14, "disagree": 0, "too_close_to_tell": 7}, "mean_difference": 0.0, "mean_absolute_difference_as_percent_of_the_mean_size": 0.0, "mean_absolute_difference_in_changes_between_members_as_percent_of_their_mean_size": 0.0}, "DD-RSH-CAM against r²SCAN": {"on_each_member's_sign": {"agree": 5, "disagree": 0, "too_close_to_tell": 2}, "on_each_pair's_order": {"agree": 14, "disagree": 0, "too_close_to_tell": 7}, "mean_difference": 0.0, "mean_absolute_difference_as_percent_of_the_mean_size": 0.0, "mean_absolute_difference_in_changes_between_members_as_percent_of_their_mean_size": 0.0}}}, {"quantity": "the distance from the guest to its nearest atom at that charge, in Å", "methods_and_checks": ["It is VASP's, in the first supercell, after a search in PBEsol, and wasn't checked against measurement. Each functional relaxes from the last one's structure, and stops once it's predicted to gain under 8 meV more (16 in r²SCAN, after its first step), so distances may be a few hundredths of an Å off its own minimum, or still the last one's."], "members": [{"member": "H", "r²SCAN": 1.94}, {"member": "B"}, {"member": "C", "r²SCAN": 2.01}, {"member": "N", "r²SCAN": 1.87}, {"member": "F", "r²SCAN": 1.97}, {"member": "P", "r²SCAN": 2.28}, {"member": "S", "r²SCAN": 2.23}, {"member": "Cl", "r²SCAN": 2.31}, {"member": "Se", "r²SCAN": 2.31}, {"member": "Br", "r²SCAN": 2.38}]}]}